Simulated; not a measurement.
{"formula": "Sc7Sn3N2", "space_group": "I4/mmm", "property": "relaxed structure and formation energy", "method": {"name": "r²SCAN", "program": "dft", "known_error": "On alloys and other crystals with few anions or none in our tests, it missed measured formation enthalpies by 0.05 eV per atom and volumes by 1.5% on average. Its competing phases and elements may have used any of our builds. Put on one zero, their energies agreed within 0.13 meV per atom in nine of ten, but about one magnetic run in fifty ended in another state."}, "notes": ["A learned potential took the relaxation's first steps, and DFT finished it. No distortion of lower symmetry was looked for, except any that an order of spins or orbitals brings, so the crystal may be unstable against one.", "The values with spin–orbit coupling rest on a further run, with no atom moved. All the others leave it out.", "The hull is built from a list of measured and predicted phases of these elements, in the same method. Most of those were relaxed by a learned potential and then loosely by DFT, which in a few left the potential's cell as it was.", "In our tests the cohesive energies of 22 transition metals missed by 0.4 eV per atom on average, and a compound carries its elements' errors in proportion.", "The states at the Fermi level are averaged over about 0.1 eV.", "A label such as Sc1 counts that element's sites, in the structure's order.", "The formation energy is relative to hcp Sc (ferromagnetic in r²SCAN, unlike the real metal; the moments lower that metal by about 40 meV per Sc atom), grey Sn and N₂ molecules.", "Our list of phases has no other structure of this formula, so none was compared."], "values": {"formation_energy_eV_per_atom": -1.213, "energy_above_hull_meV_per_atom": 15, "cohesive_energy_eV_per_atom": 5.18, "band_gap_eV": 0.0, "states_at_fermi_level_per_eV_per_atom": 0.52, "unenhanced_sommerfeld_coefficient_mJ_per_K2_per_mol_of_atoms": 1.23, "density_g_per_cm3": 5.02, "volume_Å3_per_atom": 19.27, "magnetic_order": "none", "formation_energy_with_spin_orbit_eV_per_atom": -1.214, "band_gap_with_spin_orbit_eV": 0.0, "states_at_fermi_level_with_spin_orbit_per_eV_per_atom": 0.52, "dimensions_of_bonding": 3, "is_polar": false, "nearest_neighbours_Å": {"Sc–N": 2.2, "Sc–Sn": 3.02}, "neighbours": {"Sc1": "2 N at 2.25 Å (180° apart), 4 Sn at 3.12 Å and 8 Sc at 3.13 Å", "Sc2": "1 N at 2.25 Å, 5 Sn (1 at 3.02 and 4 at 3.12 Å) and 4 Sc at 3.17 Å", "Sc3": "2 N at 2.20 Å (179° apart), 4 Sn (2 at 3.08 and 2 at 3.13 Å) and 8 Sc (4 at 3.12, 2 at 3.13 and 2 at 3.17 Å)", "Sn1": "12 Sc (4 at 3.12 and 8 at 3.13 Å) [cuboctahedron]", "Sn2": "9 Sc (1 at 3.02, 4 at 3.08 and 4 at 3.12 Å)", "N": "6 Sc (4 at 2.20 and 2 at 2.25 Å) [NSc₆ octahedron]"}, "lowest_mixture_of_other_formulas": [{"formula": "Sc5Sn3", "space_group": "P6_3/mcm", "share_of_atoms": 0.667, "formation_energy_eV_per_atom": -0.753, "structure_is_from": "the Materials Project"}, {"formula": "ScN", "space_group": "Fm-3m", "share_of_atoms": 0.333, "formation_energy_eV_per_atom": -2.18, "structure_is_from": "the Materials Project"}], "energy_above_that_mixture_meV_per_atom": 15}, "structure": {"cell": {"a": 4.408, "c": 23.795}, "sites": [["Sc", "2a", 0, 0, 0], ["Sc", "4e", 0, 0, 0.1893], ["Sc", "8g", 0, 0.5, 0.0936], ["Sn", "2b", 0, 0, 0.5], ["Sn", "4e", 0, 0, 0.3161], ["N", "4e", 0, 0, 0.0945]], "relaxed_in": "r²SCAN", "before_relaxation": {"source": "a calculated one from the Alexandria database", "space_group": "I4/mmm", "cell": {"a": 4.425, "c": 23.895}, "sites": [["Sc", "2a", 0, 0, 0], ["Sc", "4e", 0, 0, 0.1887], ["Sc", "8g", 0, 0.5, 0.0935], ["Sn", "2b", 0, 0, 0.5], ["Sn", "4e", 0, 0, 0.3159], ["N", "4e", 0, 0, 0.0947]]}}, "notes_on_the_results": {"notes": ["The relaxed crystal is itself among the listed phases, one from Alexandria.", "No lower state came from starting with parallel or opposed spins."]}, "run_times": {"relaxation_and_ground_state": ["The learned potential PET-MAD, first guess at the structure, which DFT may not use (12 atoms): 15 s on 4 vCPUs (AMD EPYC).", "r²SCAN single point, 11 runs (12 atoms): from 9 s (128 k-points, light settings) to 41 s (128 k-points, spin-polarised, light settings) on 4 vCPUs (AMD EPYC), summing to 3.6 min.", "r²SCAN single point, 2 runs (24 atoms, 64 k-points, spin-polarised, light settings): 10 to 15 s each on 16 vCPUs (AMD EPYC).", "r²SCAN relaxation (12 atoms, 243 k-points, 5 steps): 8 s on 16 vCPUs (AMD EPYC).", "r²SCAN single point with band energies (12 atoms, 243 k-points, bands at 127 k-points): 10 s on 16 vCPUs (AMD EPYC).", "r²SCAN single point with density of states (12 atoms, 147 k-points, 1,176-point k-mesh for the density of states): 14 s on 16 vCPUs (AMD EPYC).", "r²SCAN+SOC single point with density of states (12 atoms, 147 k-points, 1,176-point k-mesh for the density of states): 27 s on 16 vCPUs (AMD EPYC).", "Together these used 38 vCPU-minutes."]}}